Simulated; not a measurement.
{"formula": "CaAu6Zn", "space_group": "P4/mmm", "property": "orbital make-up of the electronic states", "method": {"name": "r²SCAN, with Löwdin's projections of the states", "program": "our DFT code", "known_error": "In our tests on 61 crystals, our DFT code and VASP agreed within 0.05 eV on a centre and 1 point on a share nine times in ten, but another choice of orbitals often changes a share by 10 to 60% of itself, and typically moves a centre by 0.1 eV, or by 0.3 for an early metal's d and 0.7 for a metal's p."}, "notes": ["Our DFT code projects the states on free atoms' orbitals, made orthogonal by Löwdin's method, and our own script averages over energy, so counts and shares are approximate.", "A shell's centre is the mean energy of the middle 80% of its filled states, over all its element's atoms, and its marks are the means around their 10% and 90% points. Its count includes its share of the bonds, so a formally empty shell has one too.", "In our tests against measurement (in arXiv:1505.05245 and arXiv:2007.11150), r²SCAN put the d states of Zn and Cd 1.6 to 3.2 eV too high.", "Energies are from the Fermi level, and states are counted down to −12 eV, or −17 for Zn 3d. A shell may have gaps between its marks, so its centre is a mean and needn't be a level. Weight in a distant band can pull a mark far out, and the centre too.", "Densities of states are of both spins, and are converged to about 5%, except beside narrow peaks and in dips. Those at the Fermi level are averaged over about 0.1 eV, so beside a steep edge they take in its tail.", "The empty d shell of Ca is projected on for the shares, and not for the counts.", "The d shell of Ca is wide enough to take in part of the neighbours' states, so its weight at the Fermi level can be too high.", "These states are calculated without spin–orbit coupling, which would split Au 5d."], "caution": "Some of these results are doubtful; see the notes after them.", "structure": {"cell": {"a": 3.96, "c": 10.25}, "sites": [["Ca", "1a", 0, 0, 0], ["Au", "2h", 0.5, 0.5, 0.1293], ["Au", "4i", 0, 0.5, 0.3292], ["Zn", "1b", 0, 0, 0.5]], "relaxed_in": "r²SCAN", "starting_structure": "a calculated one from the Alexandria database"}, "values": {"filled_shells": {"Au 5d": {"electrons_per_atom": 9.8, "centre_eV": -4.61, "lower_mark_eV": -6.3, "upper_mark_eV": -2.9}, "Zn 3d": {"electrons_per_atom": 10.0, "centre_eV": -7.71, "lower_mark_eV": -8.0, "upper_mark_eV": -6.4}}, "states_at_the_fermi_level_per_eV_per_atom": 0.33, "mean_states_per_eV_per_atom_in_ranges_from_the_fermi_level": {"−1.5 to 0 eV": 0.22, "−0.3 to 0 eV": 0.27, "0 to 0.3 eV": 0.41, "0 to 1.5 eV": 0.36}, "shares_at_the_fermi_level_percent": {"Au 5d": 14, "Ca 3d": 12, "the rest": 73}, "states_at_the_fermi_level_per_eV_per_atom_of_its_element": {"Ca 3d": 0.33, "Au 5d": 0.064, "Zn 3d": 0.006}}, "ground_state": {"method": "r²SCAN", "program": "our DFT code", "energy_above_hull_meV_per_atom": 63, "magnetic_order": "none"}, "notes_on_the_results": {"notes": ["Within 1.5 eV of the Fermi level the density of states, per eV and atom and averaged over about 0.1 eV, is highest (0.44) at +1.40 eV. Within 1.5 eV of the Fermi level it is lowest (0.18) at −0.65 eV.", "The rest of the states lies in shells that aren't named, such as most elements' outer s, or in no orbital, as between the atoms. At the Fermi level it is so large that the named shells are a poor description. Most metals' empty p shells aren't projected on, so their neighbours' counts and shares take in part of that weight."]}, "run_times": {"this_property": ["Our DFT code, r²SCAN single point with density of states, 2 runs (8 atoms, 324 k-points, 2,023-point k-mesh for the density of states): 12 to 16 s each on 16 vCPUs (AMD EPYC).", "Of these, the runs added for the analysis of the shells (methods run: r²SCAN) used 3.2 vCPU-minutes.", "Of these, the runs added for the analysis of the Fermi level (methods run: r²SCAN) used 4.3 vCPU-minutes.", "A calculation may also rest on runs that weren't added for it."]}}